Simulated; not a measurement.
{"step": "Ir(cod)(Cp)* → Ir(cod)* + (Cp)*", "abbreviations": {"cod": "1,5-cyclooctadiene, C8H12", "Cp": "cyclopentadienyl, C5H5"}, "face": "Ir(100)", "about": "Part of a network of reactions for the thermal atomic layer deposition of Ir on itself. The slab was cut from the crystal at rev-vdW-DF2's lattice (a = 3.859 Å), and is 7.7 Å thick, with its lowest 60% of atoms held. In rev-vdW-DF2 its surface energy is 22% above that of the lowest face that was tried, (111). In rev-vdW-DF2's tests of this slab with Cl, CO and an adatom, a finer k-mesh than the energies' moved an energy of adsorption by up to 0.009 eV (0.5%), a wider cell (where the site was the same) by 0.02 eV (0.9%), and more held layers by 0.06 eV (3.3%), where the percentages are of those energies' mean size. This face is as it was cut. A real clean Ir(100) takes on a denser, nearly hexagonal top layer, which many adsorbates undo, and which wasn't calculated.", "method": "Plane-wave PAW DFT in our DFT code. rev-vdW-DF2 made the structures and vibrations, from starts that learned potentials proposed, and r²SCAN+rVV10, optB88-vdW and RPBE are single points on those structures. optB88-vdW is close kin to rev-vdW-DF2, so their agreement shows little, and RPBE has no dispersion, so it binds large fragments too weakly. A star marks what is adsorbed. Each fragment is alone in its cell on a clean face, where a film that grows is crowded and rough. Energies are electronic, with no zero-point energy unless they say so. The slab is Ir125, with its lowest 75 atoms held, in a cell of 1.86 nm² by 30 Å, with a dipole correction. Its k-mesh is 2×2 shifted for structures and 3×3 shifted for energies, which are extrapolated from a Gaussian smearing of 0.2 eV. Each energy had a search for lower electronic states. rev-vdW-DF2's also tested for a magnet, and the other methods have spin only where it found one. Wavenumbers are with the slab held still, so by the reduced mass the stretch of a bond to one of its atoms is too low, by up to about half where that atom is much the lighter. Reactants and products are each at their lowest found, and apart, from runs that aren't among those timed here. For a metal complex that any cycle doses, a whole silane, H2, O2, O3 and N2O, that is only among the forms in which it lands from the gas. Free molecules and solids were relaxed in rev-vdW-DF2 too, in cells and meshes of their own, and each method has one cutoff for them and the slab. Atoms count as bonded within 1.22 times the sum of their covalent radii plus 0.1 Å, and hollows of different stacking aren't told apart.", "search": "The learned potential PET-MAD began 64 scans, and refined the lowest, which it also tried at 24 other places. Another learned potential climbed from 32 copies of the lowest tops. DFT tried 1 of the lowest paths, and a lower one may exist. Moves between sites and conformers are taken to be faster than the step. One calculator jumped between all these structures, which is the likely cause of any warning on its trajectory's energy.", "known_errors": ["Against 15 barriers of small molecules on Ru, Rh, Ir and NiAl, derived from measurements (three are those of functionals that match molecular beams, one of them RPBE), the mean absolute error was 0.41 eV (46% of the mean size) in rev-vdW-DF2, 0.50 (55%) in r²SCAN+rVV10, 0.35 (39%) in optB88-vdW and 0.16 (18%) in RPBE. On average rev-vdW-DF2 put the 7 from the gas 0.56 eV (77%) too low, the 5 splittings on the surface 0.29 eV (31%) too low and the 3 recombinations 0.28 eV (22%) too high. In rev-vdW-DF2, 29 differences between them of over 0.2 eV (0.87 on average) were 58% off, and 86% had the right sign. So rev-vdW-DF2 missed our pass mark (0.2 eV and 25%, with differences under 50% off and 85% right in sign). RPBE met it. Trends between faces are barely tested. No measured case had a halogen, a precursor or a large ligand, or was on Mo or a silicide.", "In all 26 whole reactions that were checked against tabulated enthalpies (of metal halides, carbonyls and RuO₄), all four methods put the way from the gaseous precursor to the film too far uphill, by a mean 1.6 to 1.9 eV a molecule (47% to 57% of the mean size). Their spread doesn't show this error, and how it's shared among the steps is unknown.", "A random 162 steps were searched again on PET-MAD alone, about three times as hard and from another seed. In rev-vdW-DF2 its top was over 0.1 eV lower (about 14% of a typical barrier) in 24, and that much higher in 11. Only 10 of the lower ones were converged saddles that lead to the products, and those were at most 0.5 eV lower.", "As a test of the program alone, VASP made r²SCAN+rVV10 single points on the same structures for 1099 steps of smaller fragments without spin. Its barriers differed from our DFT code's by a mean 0.004 eV (0.6% of their mean size), and by at most 0.03."], "outcome": "The top is a saddle that was converged on DFT's forces, with a negative curvature along its mode. DFT relaxations from its two sides gave the structures before and after it. Those could stop at 0.05 eV/Å, so either may be a shelf and no true minimum. It's the highest point of a path of several stages, not all of which DFT followed. ", "top_above_the_reactants_eV": {"rev-vdW-DF2": 0.22, "r²SCAN+rVV10": 0.21, "optB88-vdW": 0.22, "RPBE": 0.19, "range": "0.03 eV, 14% of their mean size (0.01 eV without RPBE)"}, "top_above_the_free_molecule_eV": {"rev-vdW-DF2": -1.56, "r²SCAN+rVV10": -1.99, "optB88-vdW": -1.5, "RPBE": 0.12, "range": "2.11 eV, 163% of their mean size (0.49 eV without RPBE)", "signs": "differ, but only by RPBE's"}, "reaction_energy_eV": {"rev-vdW-DF2": -3.95, "r²SCAN+rVV10": -4.2, "optB88-vdW": -3.96, "RPBE": -3.29, "range": "0.91 eV, 24% of their mean size (0.25 eV without RPBE)", "signs": "agree"}, "rates": {"about": "By transition-state theory, at kT/h over the highest in free energy of the top and the two sides, with no tunnelling, diffusion or count of equivalent paths. Where two fragments meet, a constant is per site, and is to be multiplied by both coverages. The adsorbate's atoms vibrate harmonically on a rigid slab, with imaginary modes and those under 50 cm⁻¹ raised to that, which understates the entropy of what is loosely bound.", "°C": [200, 300, 400], "forward": {"rev-vdW-DF2_zero_point_change_to_the_top_eV": -0.02, "rev-vdW-DF2_prefactor_over_the_top_at_300_°C_per_s": "1.5e+12", "log10_rate_constant_per_s": {"rev-vdW-DF2": [10.1, 10.4, 10.7], "r²SCAN+rVV10": [10.1, 10.5, 10.7], "optB88-vdW": [10.1, 10.5, 10.7], "RPBE": [10.4, 10.7, 10.9], "range": [0.3, 0.3, 0.2], "range_without_RPBE": [0.0, 0.1, 0.0]}}, "backward": {"rev-vdW-DF2_zero_point_change_to_the_top_eV": -0.04, "rev-vdW-DF2_prefactor_over_the_top_at_300_°C_per_s": "3.1e+12", "log10_rate_constant_per_s": {"rev-vdW-DF2": [-31.6, -23.9, -18.5], "r²SCAN+rVV10": [-34.1, -26.0, -20.2], "optB88-vdW": [-31.6, -23.9, -18.5], "RPBE": [-24.1, -17.7, -13.2], "range": [10.0, 8.3, 7.0], "range_without_RPBE": [2.5, 2.1, 1.7]}}, "from_the_gas": {"about": "Of an ideal gas that is trapped at every collision, and then either leaves or takes this step, on 15 sites a nm².", "collisions_per_site_and_s_at_10_Pa": [4200.0, 3800.0, 3500.0], "log10_chance_per_collision": {"rev-vdW-DF2": [0.0, 0.0, 0.0], "r²SCAN+rVV10": [0.0, 0.0, 0.0], "optB88-vdW": [0.0, 0.0, 0.0], "RPBE": [-6.7, -6.4, -6.2], "range": [6.7, 6.4, 6.2], "range_without_RPBE": [0.0, 0.0, 0.0]}}}, "in_rev-vdW-DF2": {"apart": {"Ir(cod)(Cp)*": "C to 1 Ir (×5)", "Ir(cod)*": "Ir to 4 Ir", "(Cp)*": "C to 1 Ir (×5)"}, "along_the_path": {"before": {"eV_against_the_top_on_the_structures_mesh": -0.21, "parting_Ir1–C24_Å": 2.48, "bonded": "C to 1 Ir (×4)"}, "top": {"eV_against_the_top_on_the_structures_mesh": 0.0, "parting_Ir1–C24_Å": 2.33, "bonded": "C to 1 Ir (×5)"}, "after": {"eV_against_the_top_on_the_structures_mesh": -2.62, "parting_Ir1–C24_Å": 2.73, "bonded": "Ir to 4 Ir; C to 2 Ir; C to 1 Ir (×4)"}}, "at_the_top": {"bonds_to_the_slab_Å": {"C22–Ir(s)": [2.18], "C24–Ir(s)": [2.15], "C26–Ir(s)": [2.29], "C28–Ir(s)": [2.27], "C30–Ir(s)": [2.14]}, "own_bonds_Å": {"Ir1–C2": 2.1, "Ir1–C4": 2.1, "C2–C4": 1.44, "C4–C6": 1.51, "C6–C9": 1.54, "Ir1–C12": 2.1, "C9–C12": 1.52, "Ir1–C14": 2.09, "C12–C14": 1.44, "C14–C16": 1.51, "C2–C19": 1.52, "C16–C19": 1.54, "Ir1–C22": 2.3, "Ir1–C24": 2.33, "C22–C24": 1.52, "C24–C26": 1.49, "C26–C28": 1.44, "C22–C30": 1.52, "C28–C30": 1.49}, "bader_charge_e": 0.17, "bader_charges_e": {"Ir1": 0.5, "C2": -0.07, "C4": -0.07, "C6": 0.06, "C9": 0.05, "C12": -0.08, "C14": -0.06, "C16": 0.05, "C19": 0.05, "C22": -0.24, "C24": -0.21, "C26": -0.13, "C28": -0.1, "C30": -0.11}, "work_function_eV": {"clean": 5.81, "with_it": 4.11}, "d_band_centre_of_the_bonded_atoms_when_clean_eV": -2.03, "largest_move_of_a_slab_atom_Å": 0.15, "wavenumbers_cm-1": "38i 27 35 50 64 72 86 126 148 167 176 248 255 293 325 361 395 411 439 486 499 526 556 576 587 648 677 681 701 731 757 775 788 794 817 822 835 848 865 875 887 897 911 926 957 962 964 988 990 1000 1023 1058 1068 1142 1151 1157 1164 1185 1192 1213 1218 1231 1279 1282 1283 1312 1316 1320 1343 1344 1400 1416 1429 1435 1443 1467 2835 2910 2914 2917 2954 2961 2968 2970 2985 2990 2995 2999 3008 3014 3017 3100 3111", "structure_Å": "Ir1 0.00 0.00 4.20; C2 0.86 1.25 5.65; H3 1.38 2.08 5.14; C4 -0.57 1.33 5.72; H5 -1.03 2.22 5.25; C6 -1.42 0.69 6.79; H7 -1.34 1.25 7.74; H8 -2.47 0.77 6.48; C9 -1.06 -0.80 6.98; H10 -0.31 -0.92 7.78; H11 -1.95 -1.35 7.31; C12 -0.53 -1.40 5.68; H13 -1.18 -2.16 5.23; C14 0.87 -1.49 5.38; H15 1.18 -2.34 4.75; C16 1.98 -0.94 6.25; H17 2.91 -0.98 5.67; H18 2.13 -1.59 7.13; C19 1.70 0.52 6.69; H20 2.66 1.04 6.82; H21 1.19 0.55 7.66; C22 0.09 -0.70 2.02; H23 0.78 -1.38 2.57; C24 0.34 0.80 2.05; H25 1.25 1.20 2.54; C26 -0.99 1.44 2.19; H27 -1.12 2.46 2.56; C28 -2.03 0.44 2.18; H29 -3.02 0.58 2.59; C30 -1.41 -0.91 2.05; H31 -1.82 -1.74 2.64; Ir(s) 0.77 -1.34 0.04; Ir(s) 0.80 1.40 0.03; Ir(s) -2.00 1.43 0.13; Ir(s) -1.96 -1.35 0.03"}}, "notes": ["Ir(cod)(Cp)* is taken as it lands from the gas, with no full bond from its Ir to the slab. A form with one may be much lower, and may be the one in which it lands on another face.", "Whatever has over nine atoms other than H is in a wider cell than the rest. Each energy is taken against its own cell's clean slab."], "run_times": ["a search for a fragment's poses with the learned potential PET-MAD (156 atoms): 2,049 s on 16 vCPUs (Intel Xeon).", "a search for a step's saddles with the learned potential PET-MAD (156 atoms): 9,628 s on 16 vCPUs (AMD EPYC).", "rev-vdW-DF2 search for a saddle and its ends in our DFT code, with the learned potential PET-MAD choosing the steps (156 atoms): 2,769 s on 16 vCPUs (AMD EPYC).", "rev-vdW-DF2 relaxation of a slab in our DFT code (125 atoms): 186 s on 16 vCPUs (Intel Xeon).", "a run of our DFT code that needed more memory, 2 runs (125 to 156 atoms): 231 to 361 s each on 16 vCPUs (AMD EPYC, Intel Xeon).", "rev-vdW-DF2 single point on a slab in our DFT code, with a search for lower electronic states, 2 runs (125 to 156 atoms): 632 to 959 s each on 32 vCPUs (AMD EPYC, Intel Xeon).", "r²SCAN+rVV10 single point on a slab in our DFT code, with a search for lower electronic states, 2 runs (125 to 156 atoms): 794 to 1,051 s each on 16 vCPUs (Intel Xeon).", "optB88-vdW single point on a slab in our DFT code, with a search for lower electronic states, 2 runs (125 to 156 atoms): 213 to 486 s each on 16 vCPUs (AMD EPYC, Intel Xeon).", "RPBE single point on a slab in our DFT code, with a search for lower electronic states, 2 runs (125 to 156 atoms): 152 to 216 s each on 16 vCPUs (AMD EPYC).", "rev-vdW-DF2 single point on a slab in our DFT code, with a search for lower electronic states (125 atoms): 294 s on 16 vCPUs (Intel Xeon).", "searches for saddles and their ends with a learned potential, and not DFT (156 atoms): 29 s on one shared H100.", "rev-vdW-DF2 force constants of an adsorbate by finite differences in our DFT code, 6 runs (156 atoms): 1,715 to 5,399 s each on 16 vCPUs (AMD EPYC, Intel Xeon)."]}